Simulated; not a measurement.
{"formula": "ZrCr2", "space_group": "Cmcm", "property": "magnetic moments under pressure", "method": {"name": "r²SCAN, from cells of slightly less and more volume with the shape and atoms relaxed, at 0 K", "program": "dft", "known_error": "In our tests of r²SCAN on three strongly magnetic metals, the net moment's fall with pressure was within 12% of the measured one in two of them, but three times too small in YFe₂, and in 29 crystals whose d ln m/d ln V was 1 or more, another meta-GGA found no magnetic order in half, and typically differed by a factor of two in the rest."}, "notes": ["r²SCAN can give V, Cr or Mn moments that are too large, or that the real metal lacks, and may then make it far too soft. In one test, on ten metals in which a third or more of the atoms were of those elements and had at least 1 μB, three bulk moduli were 24 to 43% below the measured ones, and the rest within 18%.", "The remaining notes are on the crystal's structure and ground state.", "r²SCAN puts the magnetic metals Cr, Fe and Co too low in energy beside many of their compounds, so one that has been made can seem unstable, most of all where that element is among its competing phases.", "r²SCAN can give a metal moments that are too large, or that the real one lacks, and can choose the wrong order.", "r²SCAN's large moments on Cr made several metals' volumes over 5% too large in our tests."], "caution": "The crystal's structure or ground state is in some doubt; see the notes after the results.", "values": {"log_moment_slope_with_log_volume": 2.02, "hydrostatic_bulk_modulus_GPa": 81.8}, "measured": ["Measured on ZrCr2 (C15, Fd-3m): bulk modulus 162 GPa."], "structure": {"cell": {"a": 5.386, "b": 8.686, "c": 17.063}, "sites": [["Zr", "8f", 0, 0.1458, 0.1559], ["Zr", "8f", 0, 0.4851, 0.0934], ["Cr", "4a", 0, 0, 0], ["Cr", "4c", 0, 0.6316, 0.25], ["Cr", "8d", 0.25, 0.25, 0], ["Cr", "8f", 0, 0.1862, 0.6245], ["Cr", "8g", 0.2488, 0.8899, 0.25]], "relaxed_in": "r²SCAN", "starting_structure": "a calculated one from the Materials Project"}, "ground_state": {"method": "r²SCAN", "program": "dft", "energy_above_hull_meV_per_atom": 127, "magnetic_order": "ferrimagnetic"}, "notes_on_the_results": {"notes": ["With 2% less and more volume (steps of 0.02 in ln V), and the shape and atoms relaxed, in the same magnetic order, the pressure changes by +1.70 and −1.57 GPa, which is a bulk modulus of 81.8 GPa. Each 1% of volume changes a by 0.32%, b by 0.30% and c by 0.38%.", "The integral of the spin density's size, which is 2.06 μB per atom, changes by −4.16% when squeezed and by +3.90% when stretched, so d ln m/d ln V is 2.02. The net moment changes by +0.014 and −0.017 μB per formula unit.", "The remaining notes are on the crystal's structure and ground state.", "The crystal's relaxation began in space group P6_3/mmc with 24 atoms in the primitive cell, and didn't keep that symmetry.", "Another structure of this formula, one from the Materials Project in space group I4_1/amd, lies 8 meV per atom below the crystal.", "A non-collinear magnetic order, of which none was calculated, is likely to be lower."]}, "run_times": {"this_property": ["r²SCAN relaxation in a fixed cell, 8 runs (24 atoms, 300 k-points, spin-polarised): from 89 s (2 steps) to 3.3 min (4 steps) on 16 vCPUs (AMD EPYC), summing to 18 min."]}}